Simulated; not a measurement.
{"formula": "NiNb2O6", "space_group": "P4_2/mnm", "property": "lattice thermal conductivity", "of": {"temperature_K": 300}, "method": {"name": "harmonic phonons by finite displacements in r²SCAN+U", "program": "Our DFT code for the forces and phonopy 4.13 for the interpolation, with our own scripts for the force constants and sums", "known_error": "In our tests of r²SCAN, 11 of 136 crystals with a measured structure had an imaginary mode, and in 7 crystals whose lowest mode was at 20i to 73i cm⁻¹, VASP's lay within 9 cm⁻¹ of it."}, "notes": ["Its magnetic state has less symmetry than its space group, as has any distortion that comes with it, which can split modes, and where it makes two kinds of one named point, the softer is listed.", "The remaining notes are on the crystal's structure and ground state.", "In our tests on oxides of divalent Mn or Ni, the gap in r²SCAN with a U was mostly too narrow, by up to 1.8 eV.", "r²SCAN+U can choose the wrong magnetic order, or give one to a crystal that really has none."], "caution": "Some of these results are doubtful; see the notes after them.", "values": {"conductivity_W_per_m_K": null}, "structure": {"cell": {"a": 4.733, "c": 9.098}, "sites": [["Ni", "2a", 0, 0, 0], ["Nb", "4e", 0, 0, 0.3315], ["O", "4f", 0.3097, 0.3097, 0], ["O", "8j", 0.2976, 0.2976, 0.3262]], "relaxed_in": "r²SCAN+U (U = 2.4 eV on Ni)", "starting_structure": "a calculated one from the Materials Project"}, "ground_state": {"method": "r²SCAN+U", "program": "our DFT code", "energy_above_hull_meV_per_atom": 30, "magnetic_order": "antiferromagnetic"}, "notes_on_the_results": {"notes": ["No conductivity was calculated, since the Boltzmann equation needs every phonon to be real.", "There are imaginary modes at 8 of the 8 wavevectors that were calculated. The lowest calculated mode is 101i cm⁻¹ at Γ. It has 98% of its kinetic energy on Nb, and moves the atoms mostly perpendicular to c. Nb moves furthest. So the crystal would distort at 0 K, unless zero-point motion prevents it. Heat can make such a structure stable, which harmonic phonons can't show.", "The remaining notes are on the crystal's structure and ground state.", "The crystal lies 30 meV per atom above another structure of this formula, a measured one (COD 2002316) in space group Pbcn."]}, "run_times": {"this_property": ["Our DFT code, r²SCAN+U single point, 132 runs (spin-polarised): from 32 s (36 atoms, 32 k-points) to 2.8 min (72 atoms, 16 k-points) on 16 vCPUs (AMD EPYC), summing to 2.9 h.", "Our DFT code, PBEsol+U single point (36 atoms, 24 k-points, spin-polarised): 47 s on 4 vCPUs (AMD EPYC).", "Our DFT code, PBEsol+U single point (36 atoms, 90 k-points, spin-polarised): 30 s on 16 vCPUs (AMD EPYC).", "Our DFT code, PBEsol+U relaxation (36 atoms, 24 k-points, spin-polarised, 5 steps): 18 s on 16 vCPUs (AMD EPYC).", "Our DFT code, PBEsol+U single point with band energies, 2 runs (36 atoms, 90 k-points, spin-polarised): 28 s (bands at 8 k-points) and 67 s (bands at 55 k-points) on 16 vCPUs (AMD EPYC).", "Our DFT code, PBEsol+U DFPT permittivity and Born charges with their ground state (36 atoms, 32 k-points, 32-point k-mesh for the field's response in a reduced basis, spin-polarised): 9.1 min on 16 vCPUs (AMD EPYC).", "phonopy, phonon spectrum and thermal properties from given force constants (18 atoms): 8 s on 4 vCPUs (Intel Xeon).", "phonopy, phonon density of states from given force constants (18 atoms): 3 s on 4 vCPUs (Intel Xeon).", "Together these used 49 vCPU-hours."]}}